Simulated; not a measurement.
{"formula": "LiMg2RuH7", "space_group": "P6_3/mmc", "property": "point defect", "of": {"defect": "Zn on Li's site"}, "method": {"name": "r²SCAN supercell at one k-point, searched from several starting structures in PBEsol, corrected for its size, and set against HSE06's band edges", "program": "VASP 6.6.1, with our DFT code for the band edges and the permittivity, and pydefect 0.10.1 for the correction"}, "notes": ["Charges from +1 to −1 were calculated, in a supercell of 88 atoms whose images lie 9.4 Å apart. There, at one mean-value k-point, away from Γ, VASP relaxed twelve defect structures with PBEsol, and then, with r²SCAN, the best at each charge that the defect held. A relaxation stops, often at its first step in the second functional, once it is predicted to gain under 4 meV more in the first or 8 meV in the second, and that gain is counted. One that runs out of steps may have up to 50 meV left. The size correction (after Kumagai and Oba) uses a static permittivity of 6 to 22 by axis.", "The remaining notes are on the crystal's structure and ground state.", "The gap in r²SCAN is typically 20 to 30% too narrow, by our tests."], "caution": "Some of these results are doubtful; see the notes after them.", "structure": {"cell": {"a": 4.676, "c": 10.605}, "sites": [["Li", "2b", 0, 0, 0.25], ["Mg", "4f", "1/3", "2/3", 0.0755], ["Ru", "2a", 0, 0, 0], ["H", "2c", "1/3", "2/3", 0.25], ["H", "12k", 0.1658, 0.3316, 0.5951]], "relaxed_in": "r²SCAN", "starting_structure": "a measured one, of the deuterated compound, from the Crystallography Open Database"}, "values": {"host_band_gap_eV": 4.54, "stable_charges": [1, -1], "transition_levels": [{"charges": "+1/-1", "above_valence_band_eV": 3.73, "below_conduction_band_eV": 0.81}], "formation_energy_with_fermi_level_at_valence_band_top_eV": {"+1": -1.67, "0": 2.77, "-1": 5.8}, "formation_energy_with_fermi_level_in_mid_gap_eV": 0.6, "growth_for_these_energies": {"chemical_potentials_from_elements_at_0_K_eV": {"Zn": -0.19, "Li": -0.5}, "in_equilibrium_with": ["solid LiH from the Materials Project", "solid MgZn₂ from the Materials Project", "solid Li₄RuH₆ from the Materials Project", "solid Mg₂RuH₄ from the Materials Project"]}}, "ground_state": {"method": "r²SCAN", "program": "our DFT code", "energy_above_hull_meV_per_atom": 0, "magnetic_order": "none"}, "notes_on_the_results": {"notes": ["Aligned by the mean electrostatic potential, HSE06's valence-band top lies 0.70 eV below r²SCAN's, and its conduction-band bottom 0.34 eV above r²SCAN's, whose gap is 3.51 eV with the supercell's settings. Unless it is said below, a deep level stays put while those edges move, so its depth changes by that edge's shift.", "The level (+1/−1) takes more than one electron at once (negative U), and there the charge 0 lies 0.70 eV higher.", "At a charge of +1, it has 5 H at 1.94 to 1.99 Å, where Li had 6 H at 2.12 Å (of which 2 H are now 2.49 Å away), and lies 0.5 Å off the site. At a charge of −1, it has 5 H at 1.97 to 2.14 Å, where Li had 6 H at 2.12 Å (of which 4 H are now 3.58 to 3.75 Å away), and lies 2.4 Å off the site.", "By these energies the crystal can't form from H₂ at 1000 K and 1 bar (−0.71 eV for H), so the growth that needs the least of that gas is taken, whether or not it is the best.", "At a charge of −1 the extra electrons spread widely from each of the search's usual starting structures that settled in PBEsol, whose conduction band lies too low. So four distorted starting structures were relaxed again at a k-point where that band lies 0.33 eV higher. The lowest structure that kept those electrons localised was relaxed in r²SCAN at the usual k-point, and kept them there too.", "With the Fermi level less than 1.67 eV above the valence-band top its energy is below zero, so it would form until it had pushed the Fermi level back.", "At a charge of −1 it has moved so far that it is really an interstitial beside a vacancy. Only the nearest neighbours are listed, so longer bonds may be left out. In such a compound of Ru, HSE06's gap may be too wide as well as too narrow, and the levels' depths err with it. The edges' error also passes into the formation energies of charged states, and of those with a shallow or localised carrier."], "on_the_method": {"known_error": "Twenty donors' levels were 0.15 eV from measured ones on average, but the seven deeper than 0.1 eV were 0.4 off and the worst 1.4; formation energies were 0.5 eV off for Schottky and Frenkel pairs, nearly all in halides, and a like calculation of neutral oxygen vacancies was 0.8 eV off."}}, "run_times": {"this_property": ["Our DFT code, r²SCAN single point (22 atoms, 75 k-points): 7 s on 4 vCPUs (Intel Xeon).", "Our DFT code, HSE06 single point with band energies (22 atoms, 32 k-points, bands at 1 k-point): 15 s on 16 vCPUs (Intel Xeon).", "Our DFT code, r²SCAN single point with band energies (22 atoms, 108 k-points, bands at 4 k-points): 9 s on 4 vCPUs (Intel Xeon).", "Our DFT code, r²SCAN DFPT Γ-point phonons, permittivity and Born charges with their ground state (22 atoms, 75 k-points, further k-points of its own for the field's response): 27 s on 16 vCPUs (AMD EPYC).", "pydefect, finite-size charge corrections, 11 runs: 3 to 5 s each on 4 vCPUs, summing to 39 s.", "Its runs, timed or not, include those on the perfect crystal, and any on an element, but not those behind its hull of competing phases."]}}